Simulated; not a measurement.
{"formula": "Y2PSe", "space_group": "R-3m", "property": "orbital make-up of the electronic states", "method": {"name": "r²SCAN, with Löwdin's projections of the states", "program": "our DFT code", "known_error": "In our tests on 61 crystals, our DFT code and VASP agreed within 0.05 eV on a centre and 1 point on a share nine times in ten, but another choice of orbitals often changes a share by 10 to 60% of itself, and typically moves a centre by 0.1 eV, or by 0.3 for an early metal's d and 0.7 for a metal's p."}, "notes": ["Our DFT code projects the states on free atoms' orbitals, made orthogonal by Löwdin's method, and our own script averages over energy, so counts and shares are approximate.", "A shell's centre is the mean energy of the middle 80% of its filled states, over all its element's atoms, and its marks are the means around their 10% and 90% points. Its count includes its share of the bonds, so a formally empty shell has one too.", "Energies are from the Fermi level, and states are counted down to −17 eV. A shell may have gaps between its marks, so its centre is a mean and needn't be a level. Weight in a distant band can pull a mark far out, and the centre too.", "Densities of states are of both spins, and are converged to about 5%, except beside narrow peaks and in dips. Those at the Fermi level are averaged over about 0.1 eV, so beside a steep edge they take in its tail.", "The rest of the states lies in shells that aren't named, such as most elements' outer s, or in no orbital, as between the atoms. Most metals' empty p shells aren't projected on, so their neighbours' counts and shares take in part of that weight.", "The d shell of Y is wide enough to take in part of the neighbours' states, so its weight in the filled states and at the Fermi level can be too high.", "These states are calculated without spin–orbit coupling, which would split Se 4p."], "values": {"filled_shells": {"Y 4d": {"electrons_per_atom": 2.0, "centre_eV": null, "lower_mark_eV": null, "upper_mark_eV": -0.4}, "P 3p": {"electrons_per_atom": 4.0, "centre_eV": -3.41, "lower_mark_eV": -4.7, "upper_mark_eV": -2.7}, "Se 4p": {"electrons_per_atom": 4.7, "centre_eV": -4.71, "lower_mark_eV": -5.7, "upper_mark_eV": -3.4}}, "states_at_the_fermi_level_per_eV_per_atom": 0.33, "mean_states_per_eV_per_atom_in_ranges_from_the_fermi_level": {"−1.5 to 0 eV": 0.17, "−0.3 to 0 eV": 0.32, "0 to 0.3 eV": 0.33, "0 to 1.5 eV": 0.45}, "shares_at_the_fermi_level_percent": {"Y 4d": 83, "Se 4p": 6, "P 3p": 5, "the rest": 6}, "states_at_the_fermi_level_per_eV_per_atom_of_its_element": {"Y 4d": 0.55, "P 3p": 0.067, "Se 4p": 0.076}}, "structure": {"cell": {"a": 4.024, "c": 20.064}, "sites": [["Y", "6c", 0, 0, 0.2572], ["P", "3a", 0, 0, 0], ["Se", "3b", 0, 0, 0.5]], "relaxed_in": "r²SCAN", "starting_structure": "a calculated one from the Alexandria database"}, "ground_state": {"method": "r²SCAN", "program": "our DFT code", "energy_above_hull_meV_per_atom": 0, "magnetic_order": "none"}, "notes_on_the_results": {"notes": ["Part of Y 4d lies far down, among the s bands, which pull its lower mark down to −9.9 eV, and can pull its centre too, which comes out at −3.81 eV, so neither is given as a value.", "Within 1.5 eV of the Fermi level the density of states, per eV and atom and averaged over about 0.1 eV, is highest (0.71) at the upper end of that range. Within 1.5 eV of the Fermi level it is lowest (0.014) at the lower end of that range."]}, "run_times": {"this_property": ["Our DFT code, r²SCAN single point with density of states (4 atoms, 10×10×10 k-mesh, 19×19×19 k-mesh for the density of states): 14 s on 16 vCPUs (AMD EPYC)."]}}